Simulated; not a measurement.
{"material": "amorphous SiO₂/largely crystalline HfO₂ with an oxide layer of 75% W and 25% Pb", "family": "dipole layers between amorphous silica and largely crystalline hafnia", "design": {"dopant": "Pb", "codopant": "W", "share": 75}, "added_cations_1e14_per_cm2": {"Pb": 1.81, "W": 5.44}, "method": "Learned potentials made this structure. NEP89 quenched the two films, and PET-MAD relaxed them, and then, with every mass set to 25 u, melted the middle of the stack at 5000 K, held it at 3200 K for 4.5 ps, cooled it to 1400 K in 9 ps and then to 100 K, and relaxed it. r²SCAN at 500 eV (PAW, Γ point, dipole correction) then relaxed it for up to 12 steps, towards 0.12 eV/Å. Atoms tagged 0 stayed where the potentials put them, and those tagged 2 moved as one body. The undoped stacks' and crystalline oxides' values were calculated beforehand in the DFT code, with the same PAW files. A threshold shift is the vacuum step of a blank, which is the same stack with a layer of HfO₂, less this stack's.", "check_against_measurements": "This method missed its check: for six elements, differences between mean shifts were 0.32 V off, where 0.25 was allowed and predicting no change gives 0.44. That supports a large change's direction, and not its size. The other quantities are unchecked. No measured shift was compared for Pb. No measured shift was compared for W.", "limits": "There is no silicon channel, gate metal or fixed charge, and the layer was put at the interface by hand. The potentials have no explicit long-range electrostatics. PET-MAD's energies favour large dipoles more than r²SCAN's do, so it probably exaggerates differences between layers. The slab's free faces can set its gap. The melt's height is fixed by an assumed volume for each oxide, which the added thickness mostly repeats.", "note": "This is one small glass. Its step scatters from glass to glass by 0.6 to 1.2 V, depending on the layer, so only the mean of many is a prediction. A state's shares are as the DFT code divides it among the atoms, and another division would give other shares.", "zero_of_the_shifts": "The blank only adds HfO₂ to HfO₂, which should shift nothing, yet its vacuum step lies 0.26 ± 0.05 V from that of the stack with no layer, for an unknown cause. So the zero of these shifts is unsure by about that much, and those from the blank were mostly more negative than the measured ones.", "threshold_shift_of_all_cells_V": {"mean": -0.523, "standard_error": 0.065, "cells": 128, "mean_from_the_stack_with_no_layer": -0.258}, "r2SCAN": {"vacuum_step_hafnia_less_silica_eV": -0.641, "slab_gap_eV": 2.441, "highest_filled_state_shares": {"O": 0.95, "Si": 0.0, "Hf": 0.05, "W": 0.0, "Pb": 0.0}, "lowest_empty_state_shares": {"O": 0.36, "Si": 0.0, "Hf": 0.01, "W": 0.62, "Pb": 0.01}, "threshold_shift_V": -0.748, "largest_force_left_eV_per_angstrom": 1.673, "dopants": {"Pb": {"effective_coordination_number": 3.95, "oxygen_bond_angstrom": 2.404, "share_of_its_oxygens_on_Si": 0.3, "share_of_its_oxygens_on_Hf": 0.3}, "W": {"effective_coordination_number": 4.42, "oxygen_bond_angstrom": 1.835, "share_of_its_oxygens_on_Si": 0.12, "share_of_its_oxygens_on_Hf": 0.33}}, "Si_O_Si_bridges": 46, "oxygens_on_one_Si": 4, "O_O_bonds": 0}, "structure_from_the_learned_potentials": {"cell_angstrom": [10.5, 10.5, 30.0], "elements": "O O O Si O O Si Si O O O O O O Si O O Si Si O O O Si O O Si Si Si Si O O O Si Si O O O O O O O O O Si O Si O O O O O O Si Si Si O Si O Si O Si O O Si O Si Si O O O O O O O Hf O O O Hf O O O Hf O O O O Hf Hf Hf O Hf Hf Hf O Hf Hf O Hf O Hf Hf O O O Hf Hf O O O O O Hf O O O Hf O O O Hf Hf O Hf O Hf Hf O O O O O O O O O Hf O O O O O O O O O O W O O O W O Pb O O Pb O W O O O O O O W W O O W O O", "tags": "0010101110110011100001100000111101010111100011001100110001111111000011002121222112111212221121211121112122122111121222122221211111122211222212121111111111111111111111111111", "positions_angstrom": [[1.993, 1.491, 8.604], [4.124, 2.274, 7.207], [1.867, 9.028, 12.11], [9.264, 4.665, 5.683], [8.649, 8.871, 9.729], [5.684, 2.677, 5.176], [4.813, 9.795, 9.216], [2.556, 3.102, 12.645], [5.579, 4.022, 11.271], [8.797, 4.752, 7.237], [4.891, 6.027, 9.905], [0.652, 5.597, 9.168], [2.145, 7.383, 7.667], [10.11, 0.345, 8.359], [5.148, 4.447, 9.765], [9.694, 7.972, 11.882], [3.87, 3.591, 9.237], [0.971, 0.713, 7.596], [4.201, 2.12, 5.601], [4.209, 0.537, 5.239], [8.827, 8.846, 5.692], [1.907, 1.664, 12.618], [8.696, 10.289, 8.957], [0.707, 1.694, 6.314], [6.186, 9.282, 5.672], [2.077, 8.446, 6.434], [9.853, 7.606, 6.002], [4.667, 9.713, 6.06], [5.632, 3.098, 12.564], [4.329, 7.819, 11.649], [8.837, 6.25, 10.028], [6.481, 4.364, 8.835], [0.854, 7.152, 8.632], [9.848, 4.99, 9.976], [7.365, 2.613, 7.306], [4.132, 2.879, 13.132], [4.688, 10.034, 7.648], [3.408, 9.636, 10.008], [0.33, 2.241, 15.029], [0.898, 8.098, 9.92], [4.184, 10.245, 12.541], [10.065, 7.369, 7.628], [2.804, 2.816, 5.028], [7.881, 3.848, 8.224], [5.603, 0.501, 9.978], [6.814, 0.673, 11.015], [1.689, 9.894, 7.039], [1.978, 3.761, 7.305], [10.312, 4.596, 11.478], [1.437, 6.544, 12.063], [3.549, 8.567, 5.759], [7.71, 10.076, 7.696], [3.445, 9.209, 11.597], [1.269, 4.955, 12.104], [2.926, 2.761, 8.174], [8.186, 3.61, 5.01], [1.425, 3.113, 5.92], [5.666, 8.44, 9.418], [8.499, 7.64, 10.766], [8.134, 0.85, 10.08], [5.484, 7.352, 10.609], [1.674, 4.233, 13.521], [6.52, 1.813, 12.117], [0.805, 7.928, 11.542], [9.304, 6.249, 5.266], [7.235, 2.443, 5.684], [7.643, 9.903, 6.085], [7.726, 0.898, 5.393], [8.995, 3.708, 9.422], [2.402, 4.052, 11.297], [0.268, 4.088, 5.349], [0.856, 7.983, 5.451], [8.323, 4.869, 24.938], [4.201, 8.31, 21.279], [1.779, 3.116, 24.562], [6.664, 6.516, 19.256], [8.321, 1.369, 24.934], [0.308, 10.117, 23.177], [9.694, 8.366, 23.463], [1.674, 1.267, 20.989], [8.282, 2.256, 15.979], [0.306, 3.118, 23.175], [5.388, 8.2, 19.493], [5.633, 1.24, 17.335], [9.396, 3.119, 19.381], [3.03, 10.124, 22.979], [4.182, 6.568, 19.334], [1.78, 10.117, 24.564], [1.78, 6.615, 24.558], [7.03, 6.616, 24.566], [1.381, 3.121, 19.316], [2.767, 3.114, 20.825], [4.446, 8.369, 23.46], [2.917, 10.104, 20.842], [3.074, 8.369, 24.93], [8.09, 10.156, 20.888], [8.011, 6.615, 20.856], [2.876, 5.46, 16.684], [7.026, 3.116, 24.563], [9.358, 8.346, 21.372], [8.017, 3.134, 20.864], [0.174, 4.812, 19.586], [0.631, 1.368, 24.99], [2.816, 0.475, 16.928], [3.074, 4.866, 24.928], [9.694, 1.367, 23.463], [0.153, 1.464, 19.628], [5.883, 8.37, 24.99], [5.556, 3.116, 23.172], [9.578, 10.121, 19.559], [0.0, 1.182, 17.525], [6.653, 3.178, 19.31], [5.424, 1.502, 19.558], [3.032, 6.618, 22.974], [8.939, 0.385, 14.121], [5.558, 6.618, 23.176], [4.441, 1.366, 23.463], [0.633, 4.87, 24.988], [4.184, 4.876, 21.301], [8.282, 10.117, 22.979], [7.029, 10.117, 24.562], [9.692, 4.867, 23.463], [8.324, 8.367, 24.936], [5.479, 4.844, 19.682], [0.633, 8.364, 24.989], [0.132, 8.326, 19.697], [2.806, 6.613, 20.836], [6.86, 4.874, 21.169], [6.888, 8.47, 20.835], [1.57, 10.034, 19.074], [9.393, 4.853, 21.297], [8.28, 6.617, 22.98], [0.308, 6.616, 23.168], [5.882, 4.867, 24.987], [4.175, 1.39, 21.283], [9.439, 6.634, 19.459], [4.445, 4.867, 23.458], [5.88, 1.366, 24.989], [3.027, 3.112, 22.975], [3.072, 1.368, 24.938], [1.652, 4.913, 21.044], [8.278, 3.12, 22.978], [1.684, 8.392, 21.035], [5.56, 10.118, 23.17], [8.653, 5.002, 15.155], [4.4, 10.096, 19.434], [7.126, 9.908, 12.064], [7.438, 3.8, 15.433], [0.187, 5.228, 17.547], [0.582, 10.064, 15.617], [6.452, 4.42, 16.694], [1.646, 9.728, 17.19], [7.956, 8.222, 14.274], [2.891, 0.464, 14.124], [9.414, 1.43, 21.329], [6.23, 10.316, 15.026], [9.002, 7.088, 16.414], [5.798, 8.69, 17.397], [6.622, 10.263, 17.167], [2.63, 8.246, 16.988], [7.016, 10.389, 18.965], [6.479, 3.675, 13.842], [6.87, 1.333, 21.027], [6.98, 7.327, 11.299], [4.166, 3.148, 19.366], [9.894, 1.082, 15.825], [7.516, 9.834, 13.87], [8.329, 10.142, 16.569], [0.669, 6.84, 15.527], [1.524, 6.428, 17.042], [0.137, 8.368, 17.654], [1.523, 6.65, 19.141]]}, "structure_after_r2SCAN": {"cell_angstrom": [10.5, 10.5, 30.0], "elements": "O O O Si O O Si Si O O O O O O Si O O Si Si O O O Si O O Si Si Si Si O O O Si Si O O O O O O O O O Si O Si O O O O O O Si Si Si O Si O Si O Si O O Si O Si Si O O O O O O O Hf O O O Hf O O O Hf O O O O Hf Hf Hf O Hf Hf Hf O Hf Hf O Hf O Hf Hf O O O Hf Hf O O O O O Hf O O O Hf O O O Hf Hf O Hf O Hf Hf O O O O O O O O O Hf O O O O O O O O O O W O O O W O Pb O O Pb O W O O O O O O W W O O W O O", "tags": "0010101110110011100001100000111101010111100011001100110001111111000011002121222112111212221121211121112122122111121222122221211111122211222212121111111111111111111111111111", "positions_angstrom": [[1.993, 1.491, 8.604], [4.124, 2.274, 7.207], [1.957, 8.8, 12.15], [9.264, 4.665, 5.683], [8.786, 8.899, 9.786], [5.684, 2.677, 5.176], [4.826, 10.027, 9.237], [2.494, 2.8, 12.707], [5.196, 4.514, 11.23], [8.797, 4.752, 7.237], [5.083, 6.301, 9.521], [0.636, 5.596, 9.177], [2.145, 7.383, 7.667], [10.11, 0.345, 8.359], [5.097, 4.672, 9.628], [9.823, 7.766, 11.866], [3.822, 3.777, 9.142], [0.971, 0.713, 7.596], [4.201, 2.12, 5.601], [4.209, 0.537, 5.239], [8.827, 8.846, 5.692], [1.88, 1.39, 13.074], [8.694, 10.292, 8.965], [0.707, 1.694, 6.314], [6.186, 9.282, 5.672], [2.077, 8.446, 6.434], [9.853, 7.606, 6.002], [4.667, 9.713, 6.06], [5.483, 3.402, 12.332], [4.411, 7.762, 11.572], [8.805, 6.235, 9.965], [6.496, 4.332, 8.887], [0.854, 7.152, 8.632], [9.823, 4.975, 9.968], [7.365, 2.613, 7.306], [4.129, 2.704, 12.822], [4.688, 10.034, 7.648], [3.516, 9.816, 10.211], [-1.134, 2.657, 14.76], [1.008, 8.065, 9.929], [4.098, 9.937, 12.961], [10.065, 7.369, 7.628], [2.804, 2.816, 5.028], [7.881, 3.848, 8.224], [5.485, 0.928, 9.748], [6.684, 1.017, 10.846], [1.689, 9.894, 7.039], [1.978, 3.761, 7.305], [10.243, 4.582, 11.483], [1.6, 6.276, 11.893], [3.549, 8.567, 5.759], [7.71, 10.076, 7.696], [3.504, 9.107, 11.684], [1.261, 4.692, 12.035], [2.926, 2.761, 8.174], [8.186, 3.61, 5.01], [1.425, 3.113, 5.92], [5.81, 8.791, 9.559], [8.593, 7.62, 10.76], [8.072, 0.868, 10.026], [5.619, 7.486, 10.504], [1.738, 4.082, 13.485], [6.541, 2.382, 11.68], [0.922, 7.695, 11.514], [9.304, 6.249, 5.266], [7.235, 2.443, 5.684], [7.643, 9.903, 6.085], [7.726, 0.898, 5.393], [9.003, 3.683, 9.4], [2.115, 3.519, 11.238], [0.268, 4.088, 5.349], [0.856, 7.983, 5.451], [7.041, 5.634, 24.997], [2.936, 9.087, 21.352], [0.497, 3.881, 24.621], [5.408, 7.266, 19.336], [7.039, 2.135, 24.993], [-0.974, 10.882, 23.236], [8.412, 9.132, 23.522], [0.394, 2.033, 21.009], [7.233, 2.96, 16.246], [-0.976, 3.884, 23.234], [4.149, 8.976, 19.58], [4.363, 1.97, 17.426], [8.149, 3.864, 19.399], [1.748, 10.889, 23.038], [2.929, 7.351, 19.43], [0.498, 10.882, 24.623], [0.498, 7.381, 24.617], [5.748, 7.382, 24.625], [0.134, 3.89, 19.342], [1.497, 3.87, 20.878], [3.164, 9.134, 23.52], [1.659, 10.88, 20.905], [1.792, 9.134, 24.989], [6.839, 10.921, 20.928], [6.745, 7.373, 20.918], [1.764, 6.11, 16.962], [5.745, 3.881, 24.622], [8.11, 9.112, 21.412], [6.775, 3.885, 20.906], [-1.074, 5.572, 19.648], [-0.651, 2.133, 25.049], [1.587, 0.998, 16.521], [1.792, 5.631, 24.988], [8.412, 2.132, 23.522], [-1.093, 2.217, 19.612], [4.601, 9.136, 25.05], [4.274, 3.881, 23.232], [8.338, 10.87, 19.579], [-1.06, 1.688, 17.437], [5.402, 3.954, 19.366], [4.187, 2.252, 19.638], [1.75, 7.384, 23.034], [7.4, 0.833, 14.296], [4.276, 7.384, 23.235], [3.159, 2.131, 23.522], [-0.649, 5.635, 25.047], [2.901, 5.642, 21.374], [7.0, 10.882, 23.038], [5.747, 10.882, 24.622], [8.41, 5.633, 23.522], [7.042, 9.132, 24.995], [4.219, 5.608, 19.791], [-0.649, 9.13, 25.048], [-1.134, 9.08, 19.746], [1.548, 7.382, 20.917], [5.6, 5.627, 21.253], [5.641, 9.213, 20.937], [0.374, 10.861, 19.066], [8.132, 5.617, 21.335], [6.998, 7.382, 23.039], [-0.974, 7.382, 23.228], [4.6, 5.632, 25.046], [2.907, 2.15, 21.346], [8.165, 7.404, 19.49], [3.163, 5.632, 23.518], [4.598, 2.132, 25.048], [1.745, 3.878, 23.034], [1.791, 2.134, 24.997], [0.381, 5.666, 21.109], [6.996, 3.886, 23.038], [0.416, 9.186, 21.071], [4.278, 10.883, 23.229], [8.191, 5.52, 15.065], [3.119, 10.865, 19.505], [6.495, 10.326, 11.965], [6.815, 4.486, 15.318], [-1.04, 6.058, 17.594], [-0.731, 10.549, 15.561], [5.732, 5.436, 16.262], [0.322, 10.498, 17.215], [6.467, 8.702, 14.262], [2.265, -0.186, 14.445], [8.16, 2.182, 21.348], [4.967, 10.878, 15.21], [7.935, 7.558, 16.529], [4.545, 9.403, 17.513], [5.335, 10.992, 17.224], [1.377, 8.985, 17.192], [5.712, 11.106, 19.079], [6.147, 4.063, 13.637], [5.618, 2.104, 21.103], [7.06, 7.422, 11.285], [2.915, 3.906, 19.448], [8.581, 1.528, 15.757], [6.009, 10.269, 13.774], [7.084, 10.932, 16.775], [-0.223, 7.507, 15.57], [0.452, 7.174, 17.165], [-1.094, 9.062, 17.68], [0.265, 7.39, 19.247]]}, "run_times": ["melt and quench of 2 cells with the learned potential PET-MAD, 64 runs (172 atoms): 2,232 to 5,396 s each on 4 vCPUs (AMD EPYC, Intel Xeon).", "r²SCAN relaxation, 128 runs (172 atoms): 120 to 1,000 s each on 16 vCPUs (AMD EPYC, Intel Xeon).", "HSE06 single point, 4 runs (172 atoms): 479 to 562 s each on 16 vCPUs (AMD EPYC)."]}